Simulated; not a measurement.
{"film": "amorphous In–Ga–Zn oxide (In:Ga:Zn = 1:2:1)", "defect": "one F in place of an O", "series": "F atoms in place of O in amorphous In–Ga–Zn oxide (In:Ga:Zn = 1:2:1), from site to site", "method": "Plane-wave PAW DFT in our DFT code, at the one k-point (¼, ¼, ¼) and at the film's own fixed lattice. r²SCAN found the structures, with the middle of a smooth cutoff at 330 eV in the searches and then at 540 eV. HSE06, DD-PBE0 and HISS are single points at those structures, at 510 eV. DD-PBE0 has 1/ε∞ = 0.287 of exact exchange, by the film's calculated ε∞, and HISS is a double range-separated hybrid. An even number of electrons was relaxed without spin, and then tested for a lower magnetic state in r²SCAN, but not in the hybrids. \"HSE06, relaxed\" is no single point, but has each structure converged again in HSE06. At each charge DFT relaxed starting structures about the site. Where a first round of those gave a form of the wanted sort, with an even number of electrons, a learned potential proposed more. The lowest form of that sort was taken, which needn't be the lowest in the cell. Where hops were searched, it then settled, step by step, into any lower minimum that it reaches with its charge kept, either over less than 0.2 eV or, if that minimum is no hop away, by a way no higher than its lowest hop. The film wasn't annealed about it. At +1 it's the ion F⁻ at the chosen O's site, or within 2.5 Å of it. At −1, r²SCAN searched for a form that traps two further electrons on metals, of which one lies within 4.2 Å of that site or of the ion. Where there is none, or the level (+1/−1) lies over the conduction edge, it's a shallow donor as far as this search shows, and any such trap is at most metastable. Its starts had the ion at or beside its site, so that form and level are for an ion that has had no time to diffuse away. Parting into a neutral vacancy and a distant ion is often lower, and is estimated apart, where both were calculated. That adds the vacancy's formation energy to that of the added ion that is its cell's lowest in r²SCAN, with no interaction or barrier. Charge 0 wasn't searched, since all three traps of one electron that we tested gave it to the band in a larger cell. A formation energy has the Fermi level at the same method's conduction edge, counts F from ½F₂ and O from ½O₂ at rest, and has Kumagai and Oba's correction for a charge's images. A level (q/q′) is the Fermi level at which those charges' lowest forms tie. Unless they say otherwise, levels are counted from the same method's conduction edge in the perfect cell, with its atoms at rest, so a positive one is in the band. The valence edge is that cell's highest filled level, and a level under it means that the holes would rather be in the band. Two charges' forms may lie at different places, and what is calculated from both then includes the energy of that move. The edges are from a 2×2×2 mesh through Γ. Electrons that spread over more than a quarter of the atoms are the band's, and give no value. Atoms' charges and spins, lengths and harmonic wavenumbers are r²SCAN's, the last with all but the defect's own atoms held. A free energy adds the ideal gases, those atoms' modes and an O₂'s spin states, less the chosen O's three modes for each O of the film that those atoms include or replace, and no other change in the film's vibrations or edges. To see whether the glass itself had relaxed, each of r²SCAN's forms was undone and relaxed, which can miss a gain. A form one hop away wasn't, and may include one. It's the end of a hop that was recorded, and others may end lower. In, Ga and Zn count as bonded to O, F or N within 2.65, 2.35 and 2.5 Å, and to Cl within 0.35 more. Two anions are bonded within 2.1 Å, or 2.3 with Cl. A metal's count of O leaves out an added O₂. Its bond to O is broken or made if it passes that length by 0.15 Å on both sides. Coordinates are in Å from the middle of the defect's anions, or from the O that has most of a lone hole, as are a form's distances to the chosen site and to other forms. The film's change leaves out any atom that is added or taken out, with its bonds.", "film's_making": "The film is modelled by 8 cubic, periodic and stoichiometric cells of 171 atoms, with no surface and no hydrogen of their own. A learned potential cooled each from a melt, at 10 K/ps from 1,900 to 700 K, at no pressure. r²SCAN relaxed the cells to zero pressure, though a cube keeps a shear stress of about 1 GPa, and aged them: it put a vacancy (neutral, and +2) or a proton at each O, or a hydride beside each metal atom, relaxed, undid that and relaxed again, and kept any form that was over 0.04 eV lower with no O–O or metal–metal bond. A wider search can still find lower ones. A sputtered or ALD film isn't made so, and its structure may differ.", "known_errors": "At 30 sites of ten such defects in three compositions, r²SCAN's search was repeated with up to twice the starts and other random shakes. Of their 55 forms, 51 kept their energy within 0.05 eV. The other four differed by 0.3 to 0.5 eV (20 to 35% of r²SCAN's mean gap), two each way, so a search can miss a lower form. The two that fell were among the five traps beside F or Cl, so the level (+1/−1) may well be too high, there by 0.15 eV. In cells four times as large, relaxed again in r²SCAN at the lower cutoff and with no new search, 55 formation energies moved by 0.13 eV, and 39 levels by 0.12 (root mean squares; both about 9% of that gap). Those of charged added O, of two holes and of two trapped electrons moved by up to 0.5. At the same structures, 16 r²SCAN levels differed in VASP by 0.04 eV, and 47 formation energies by 0.08 (root mean squares; 3 and 6% of that gap). From each method's conduction edge, 27 two-electron levels of added O, and of N, F or Cl in an O's place, lay on average 0.60 eV higher in r²SCAN than in the RPA with G₀W₀'s edge, and 0.42 higher in HSE06 (20 and 14% of G₀W₀'s gap). DD-PBE0's and HISS's differed from the RPA's by 2 and 4% of it (root mean squares).", "lab_check": "No energy or level of this defect in an amorphous film was compared with a measurement, so those and their trends with composition are unchecked. In crystals, the enthalpies of making ZnF₂ and GaF₃ from their metals' oxides and F₂, with O₂ given off, were compared with measured ones, at 298 K and with r²SCAN's harmonic modes. HSE06's were 2.5% off (0.05 eV for each F; a root mean square), within our bar of 0.2 eV, r²SCAN's and DD-PBE0's 3%, and HISS's 6%. In crystalline In₂O₃ and ZnO, r²SCAN's search found no form that traps further electrons. That agrees with measured films of In₂O₃ and (Mg,Zn)O, in which F is a shallow donor, though most of their F gives no carrier. HSE06's gap of amorphous InGaZnO₄ is 21% under measured ones, and DD-PBE0's and HISS's are 8 to 9% over.", "cell": {"atoms": "In18 Ga36 Zn18 O99", "side_Å": 12.88, "film's_density_g/cm³": 5.66}, "site": "cell 2, site 126 (In2Ga), an O that was chosen at random, apart from its cell's others", "that_O_in_the_perfect_film": {"its_metals_(and_how_many_O_each_has)": "Ga at 1.86 Å (4 O), In at 2.06 Å (5 O), In at 2.16 Å (6 O)", "Bader_charge_e": -1.31, "electron's_potential_energy_over_the_mean_at_O_eV": 0.03, "atoms_within_3.5_Å_of_it_xyz": "O 0.00 0.00 0.00; Ga -1.12 0.83 -1.22; In 0.47 -2.00 -0.21; In 0.34 1.85 1.05; O -0.50 2.51 -0.83; O -1.60 -2.27 -0.70; O 2.31 1.83 0.03; O 2.47 -1.84 0.58; O -1.37 1.63 2.30; O -0.83 0.36 -3.03; O -2.90 0.35 -1.40; Zn 2.27 1.43 -1.85; In 3.01 0.13 1.30; O 1.82 1.32 2.55; O 2.11 -0.22 -2.77"}, "cell's_gap_eV": {"r²SCAN": 1.57, "HSE06": 2.7, "DD-PBE0": 3.76, "HISS": 3.63, "HSE06, relaxed": 2.75}, "calculated_static_permittivity_in_the_correction": 12.2, "charges": [{"charge": "+1", "starting_structures": "26", "it_is": "a fluoride ion", "its_anions": [{"atom": "F", "its_metals_(and_how_many_O_each_has)": "In at 2.12 Å (4 O), In at 2.20 Å (5 O), In at 2.47 Å (5 O)", "Bader_charge_e": -0.79}], "from_the_chosen_site_Å": 0.74, "film's_change": {"furthest_move": "Ga by 1.26 Å", "move_over_0.5_Å": "1 Ga, 2 Zn and 1 O", "bonds_broken": "1 In–O and 3 Zn–O", "bonds_made": "2 Ga–O and 1 Zn–O"}, "atoms_within_3.5_Å_xyz": "F 0.00 0.00 0.00; In 0.03 -1.99 -0.74; In -0.21 2.14 0.50; In 2.33 0.24 0.79; O 1.70 2.06 -0.52; O 1.98 -1.88 0.13; O 1.26 1.57 2.02; O -2.01 -2.00 -1.20; O -1.91 1.81 1.69; O -1.10 2.86 -1.28; Zn 1.68 1.61 -2.40", "its_own_atoms'_wavenumbers_cm⁻¹": [442, 194, 131], "formation_energy_eV": {"r²SCAN": -0.78, "HSE06": -0.52, "DD-PBE0": -0.09, "HISS": -0.14, "HSE06, relaxed": -0.48}, "of_which_the_images'_correction_in_r²SCAN_eV": 0.11, "to_add_for_a_free_energy_eV": {"against": "1 bar of F₂ and 0.2 bar of O₂", "100 °C": -0.08}}, {"charge": "−1", "starting_structures": "44, of which 19 shared their charge with a band, or had no bond to hold it", "it_is": "a fluoride ion, with two electrons trapped near it", "its_anions": [{"atom": "F", "its_metals_(and_how_many_O_each_has)": "In at 2.16 Å (5 O), In at 2.22 Å (5 O), In at 2.59 Å (4 O)", "Bader_charge_e": -0.8}], "trapped_electrons": {"of_the_highest_filled_level": "Ga with 3 O has 20% (and gains 0.63 e), In with 4 O has 16% (and gains 0.52 e)", "closest_of_those_metals": "Ga–In at 2.68 Å, against 3.40 in the perfect film"}, "from_the_chosen_site_Å": 1.95, "film's_change": {"furthest_move": "Zn by 0.92 Å", "move_over_0.5_Å": "2 Zn, 5 O and 1 In", "bonds_broken": "2 In–O, 2 Ga–O and 3 Zn–O", "bonds_made": "3 In–O, 2 Ga–O and 2 Zn–O"}, "atoms_within_3.5_Å_xyz": "F 0.00 0.00 0.00; In 2.09 0.30 -0.44; In -0.47 2.11 -0.51; In -0.59 -1.52 -2.01; O 1.64 -1.80 -1.20; O 1.59 2.14 0.73; O 1.36 1.98 -1.67; O -2.12 1.90 0.74; Ga -1.84 0.70 -2.86; O -0.61 -3.32 -0.85", "its_own_atoms'_wavenumbers_cm⁻¹": [337, 287, 188], "trapped_electrons'_Kohn–Sham_level_from_the_conduction_edge_eV": {"r²SCAN": -0.9, "HSE06": -1.6, "DD-PBE0": -2.55, "HISS": -2.19, "HSE06, relaxed": -1.65}, "formation_energy_eV": {"r²SCAN": 0.06, "HSE06": -0.04, "DD-PBE0": -0.45, "HISS": -0.2, "HSE06, relaxed": -0.07}, "of_which_the_images'_correction_in_r²SCAN_eV": 0.08, "to_add_for_a_free_energy_eV": {"against": "1 bar of F₂ and 0.2 bar of O₂"}}], "between_the_charges'_forms_in_r²SCAN_Å": {"+1 and −1": 1.3}, "levels_from_the_conduction_edge_eV": {"(+1/−1)": {"r²SCAN": 0.42, "HSE06": 0.24, "DD-PBE0": -0.18, "HISS": -0.03, "HSE06, relaxed": 0.2}}, "stablest_of_these_charges_at_the_conduction_edge,_before_any_hop": {"r²SCAN": "+1", "HSE06": "+1", "DD-PBE0": "−1", "HISS": "−1", "HSE06, relaxed": "+1"}, "those_methods_agree_on_it": false, "notes": ["At charge −1 the ion lies 1.9 Å from its site, so that form may be better seen as an added ion near a neutral vacancy.", "In r²SCAN, HSE06 and relaxed HSE06 it's a shallow donor here, unless the ion can leave its site behind, and this form at −1 is at most metastable."], "note_on_the_runs": "A run of rough relaxations has up to four, with the time of all and the steps of the longest.", "run_times": ["rough r²SCAN relaxations of a search, in our DFT code, 35 runs (171 atoms): 94 to 2,641 s each on 4 vCPUs (AMD EPYC, Intel Xeon).", "relaxations with a learned potential, and not DFT (171 atoms): 7 s on one shared H100.", "r²SCAN relaxation and single point, in our DFT code, 4 runs (171 atoms): 173 to 215 s each on 8 vCPUs (AMD EPYC).", "single points in HSE06, DD-PBE0, HISS, with the search for lower states, in our DFT code, 2 runs (171 atoms): 41 to 43 s each on one H100.", "HSE06 relaxation and single point, in our DFT code, 2 runs (171 atoms): 26 to 35 s each on one H100.", "r²SCAN force constants by finite differences, in our DFT code, 3 runs (171 atoms): 226 to 275 s each on 8 vCPUs (AMD EPYC).", "the molecule F₂ in each method, with its modes, in our DFT code (2 atoms): 127 s on 8 vCPUs (AMD EPYC).", "the molecule O₂ in each method, in our DFT code (2 atoms): 88 s on one H200.", "rough r²SCAN relaxations of a search, in our DFT code (171 atoms): 62 s on 8 vCPUs (AMD EPYC).", "r²SCAN relaxation and single point, in our DFT code (171 atoms): 14 s on one H200.", "single points in HSE06, DD-PBE0, HISS, with the search for lower states, in our DFT code (171 atoms): 55 s on one H200.", "HSE06 relaxation and single point, in our DFT code (171 atoms): 23 s on one H200.", "single points in r²SCAN, HSE06, DD-PBE0, HISS, with the search for lower states, in our DFT code (171 atoms): 134 s on one H200.", "single points in HSE06, with the search for lower states, in our DFT code (171 atoms): 43 s on one H200."]}